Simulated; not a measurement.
{"formula": "Cs2U2SnTe6", "space_group": "C2/m", "property": "band gap", "method": {"name": "HSE06, without phonons or spin–orbit coupling", "program": "dft", "known_error": "We have no test on such magnets, and in our tests on four magnetic dioxides of actinides HSE06 missed the measured gap by 0.3 eV on average."}, "notes": ["Spin–orbit coupling, which is left out, splits the 5f bands of uranium, and may change this gap markedly.", "HSE06 with spin–orbit coupling isn't set up here for magnets.", "Coordinates of k are in the reciprocal axes of the conventional cell.", "The remaining notes are on the crystal's structure and ground state.", "A partly filled 5f shell has several states in r²SCAN, and a calculation can end in one that is up to 0.1 eV per atom above the lowest, with another gap and another ranking of the magnetic orders.", "The ground state's moments on uranium are the spins alone, without the orbital moments that spin–orbit coupling brings. The real moments on uranium, and their order, may be quite different, or they may vanish.", "Spin–orbit coupling, which is left out, splits the 5f bands of uranium, and may change the band gap markedly.", "r²SCAN+rVV10 can choose the wrong magnetic order, or give one to a crystal that really has none."], "caution": "Some of these results are doubtful; see the notes after them.", "values": {"band_gap_eV": 1.51, "gap_type": "direct", "valence_top_at": "Γ", "conduction_bottom_at": "Γ", "least_direct_gap_eV": 1.51, "band_gap_with_spin_orbit_eV": null}, "structure": {"cell": {"a": 7.769, "b": 13.497, "c": 9.325, "beta": 105.45}, "sites": [["Cs", "4g", 0, 0.1612, 0], ["U", "4h", 0, 0.3326, 0.5], ["Sn", "2c", 0, 0, 0.5], ["Te", "4i", 0.2878, 0, 0.3085], ["Te", "8j", 0.2347, 0.1713, 0.6903]], "relaxed_in": "r²SCAN+rVV10", "starting_structure": "a calculated one from the Alexandria database"}, "ground_state": {"method": "r²SCAN+rVV10", "program": "dft", "energy_above_hull_meV_per_atom": 20, "band_gap_eV": 0.08, "magnetic_order": "ferromagnetic", "kind_of_order_is_decided_in_this_method": false}, "notes_on_the_results": {"notes": ["Both edges belong to the majority spin.", "The conduction bands are as low at the zone-boundary point k = (0, 0, 0.5), to within 0.01 eV.", "HSE06's state is the lower of two that were found with the d or f orbitals filled differently, by 3 meV per atom.", "The remaining notes are on the crystal's structure and ground state.", "The magnetic order is undecided, since the states that were compared may fill their orbitals differently.", "The gap depends on the magnetic order: on the k-points of the final runs in r²SCAN+rVV10, an order with opposed spins at +10.1 meV per U has a gap about 0.3 eV wider than the given order's."]}, "run_times": {"this_property": ["HSE06 single point with band energies, 2 runs (11 atoms, 18 k-points, bands at 6 k-points, spin-polarised): 18 to 29 min each on 16 vCPUs.", "PBEsol+U single point, 2 runs (11 atoms, 8 k-points, spin-polarised): 13 s to 2.0 min each on 4 vCPUs (AMD EPYC).", "PBEsol+U search for the lowest filling of the orbitals (11 atoms, 8 k-points, spin-polarised, light settings): 40 s on 4 vCPUs (AMD EPYC).", "Together these used 13 vCPU-hours."]}}